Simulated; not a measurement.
{"formula": "LiFeO2", "space_group": "R-3m", "property": "band gap", "method": {"name": "HSE06, without phonons or spin–orbit coupling", "program": "dft", "known_error": "In our tests on 44 magnetic insulators of 3d metals, HSE06 missed the measured gap, mostly an edge of absorption, by 0.7 eV on average, and was usually too wide."}, "notes": ["Whether the gap is direct is judged in the zone of the magnetic cell, which is twice as large as the crystal's primitive cell and folds its bands.", "Excitations within a partly filled d shell can absorb light far below this gap.", "The remaining notes are on the crystal's structure and ground state.", "A real form can lie above another if it is made at high pressure or temperature. DFT can also misrank two forms, as r²SCAN puts rutile above anatase, and hcp Co above bcc.", "r²SCAN+U can choose the wrong magnetic order, or give one to a crystal that really has none."], "caution": "The crystal's structure or ground state is in some doubt; see the notes after the results.", "structure": {"cell": {"a": 2.956, "c": 14.511}, "sites": [["Li", "3a", 0, 0, 0], ["Fe", "3b", 0, 0, 0.5], ["O", "6c", 0, 0, 0.2435]], "relaxed_in": "r²SCAN+U (U = 2.5 eV on Fe)", "starting_structure": "a calculated one from the Materials Project"}, "values": {"band_gap_eV": 2.79, "gap_type": "indirect", "least_direct_gap_eV": 3.0, "sizes_of_the_largest_moments_within_atomic_spheres_μB": {"Fe": 4.04, "O": 0.33}}, "measured": ["Measured on LiFeO2 (tetragonal, I41/amd): ordered moment 4.5 μB (for Fe, 77 K)."], "ground_state": {"method": "r²SCAN+U", "program": "dft", "energy_above_hull_meV_per_atom": 27, "band_gap_eV": 1.84, "magnetic_order": "antiferromagnetic"}, "notes_on_the_results": {"notes": ["The remaining notes are on the crystal's structure and ground state.", "The crystal lies 27 meV per atom above another structure of this formula, one from the Materials Project in space group I4_1/amd."]}, "run_times": {"this_property": ["HSE06 single point with band energies (8 atoms, 98 k-points, bands at 2 k-points, spin-polarised): 16 s on 16 vCPUs (AMD EPYC)."]}}